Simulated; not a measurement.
{"formula": "Zr2FeRu", "space_group": "P4/mmm", "property": "orbital make-up of the electronic states", "method": {"name": "r²SCAN, with Löwdin's projections of the states", "program": "our DFT code", "known_error": "In our tests on 61 crystals, our DFT code and VASP agreed within 0.05 eV on a centre and 1 point on a share nine times in ten, but another choice of orbitals often changes a share by 10 to 60% of itself, and typically moves a centre by 0.1 eV, or by 0.3 for an early metal's d and 0.7 for a metal's p."}, "notes": ["Our DFT code projects the states on free atoms' orbitals, made orthogonal by Löwdin's method, and our own script averages over energy, so counts and shares are approximate.", "A shell's centre is the mean energy of the middle 80% of its filled states, over all its element's atoms, and its marks are the means around their 10% and 90% points. Its count includes its share of the bonds, so a formally empty shell has one too.", "Energies are from the Fermi level, and states are counted down to −12 eV, or −17 for Zr 4d. A shell may have gaps between its marks, so its centre is a mean and needn't be a level. Weight in a distant band can pull a mark far out, and the centre too.", "Densities of states are of both spins, and are converged to about 5%, except beside narrow peaks and in dips. Those at the Fermi level are averaged over about 0.1 eV, so beside a steep edge they take in its tail.", "The rest of the states lies in shells that aren't named, such as most elements' outer s, or in no orbital, as between the atoms. Most metals' empty p shells aren't projected on, so their neighbours' counts and shares take in part of that weight.", "The remaining notes are on the crystal's structure and ground state.", "r²SCAN puts the magnetic metals Cr, Fe and Co too low in energy beside many of their compounds, so one that has been made can seem unstable, most of all where that element is among its competing phases.", "r²SCAN can give a metal moments that are too large, or that the real one lacks, and can choose the wrong order."], "structure": {"cell": {"a": 3.233, "c": 6.415}, "sites": [["Zr", "2g", 0, 0, 0.2443], ["Fe", "1c", 0.5, 0.5, 0], ["Ru", "1d", 0.5, 0.5, 0.5]], "relaxed_in": "r²SCAN", "starting_structure": "a calculated one from the Alexandria database"}, "values": {"filled_shells": {"Zr 4d": {"electrons_per_atom": 3.0, "centre_eV": -2.45, "lower_mark_eV": -4.1, "upper_mark_eV": -0.8}, "Fe 3d": {"electrons_per_atom": 6.9, "centre_eV": -1.62, "lower_mark_eV": -3.0, "upper_mark_eV": -0.6}, "Ru 4d": {"electrons_per_atom": 7.4, "centre_eV": -2.63, "lower_mark_eV": -4.0, "upper_mark_eV": -1.3}}, "states_at_the_fermi_level_per_eV_per_atom": 0.36, "mean_states_per_eV_per_atom_in_ranges_from_the_fermi_level": {"−1.5 to 0 eV": 1.05, "−0.3 to 0 eV": 0.34, "0 to 0.3 eV": 0.4, "0 to 1.5 eV": 0.71}, "shares_at_the_fermi_level_percent": {"Zr 4d": 40, "Fe 3d": 21, "Ru 4d": 18, "the rest": 21}, "states_at_the_fermi_level_per_eV_per_atom_of_its_element": {"Zr 4d": 0.29, "Fe 3d": 0.3, "Ru 4d": 0.26}}, "ground_state": {"method": "r²SCAN", "program": "our DFT code", "energy_above_hull_meV_per_atom": 60, "magnetic_order": "antiferromagnetic"}, "notes_on_the_results": {"notes": ["Within 1.5 eV of the Fermi level the density of states, per eV and atom and averaged over about 0.1 eV, is highest (2.12) at the lower end of that range. Within 1.5 eV of the Fermi level it is lowest (0.34) at −0.10 eV."]}, "run_times": {"this_property": ["Our DFT code, r²SCAN single point with density of states (8 atoms, 363 k-points, 2,000-point k-mesh for the density of states, spin-polarised): 35 s on 16 vCPUs (AMD EPYC)."]}}